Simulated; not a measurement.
{"formula": "CaLa2Ni2Pt7", "space_group": "R-3m", "property": "relaxed structure and formation energy", "method": {"name": "r²SCAN", "program": "our DFT code", "known_error": "On magnetic metals in our tests, it missed measured formation enthalpies by 0.08 eV per atom and volumes by 2% on average. Its competing phases and elements may have used any of our builds. Put on one zero, their energies agreed within 0.13 meV per atom in nine of ten, but about one magnetic run in fifty ended in another state."}, "notes": ["A learned potential took the relaxation's first steps, and DFT finished it. No distortion of lower symmetry was looked for, except any that an order of spins or orbitals brings, so the crystal may be unstable against one.", "The values with spin–orbit coupling rest on a further run, with no atom moved and the spins started along c. All the others leave it out. In our tests on six compounds, our DFT code and VASP differed by 0.01 eV per atom on average in the coupling's effect on the formation energy.", "The hull is built from a list of measured and predicted phases of these elements, in the same method. Most of those were relaxed by a learned potential and then loosely by DFT, which in a few left the potential's cell as it was.", "In our tests the cohesive energies of 22 transition metals missed by 0.4 eV per atom on average, and a compound carries its elements' errors in proportion.", "The states at the Fermi level are averaged over about 0.1 eV.", "A label such as Pt1 counts that element's sites, in the structure's order.", "The formation energy is relative to fcc Ca, double hcp La, ferromagnetic fcc Ni and fcc Pt.", "Our list of phases has no other structure of this formula, so none was compared.", "r²SCAN can give a metal moments that are too large, or that the real one lacks, and can choose the wrong order."], "caution": "Some of these results are doubtful; see the notes after them.", "structure": {"cell": {"a": 5.43, "c": 25.778}, "sites": [["Ca", "3a", 0, 0, 0], ["La", "6c", 0, 0, 0.1372], ["Ni", "6c", 0, 0, 0.3327], ["Pt", "3b", 0, 0, 0.5], ["Pt", "18h", 0.1657, 0.8343, 0.2556]], "relaxed_in": "r²SCAN", "before_relaxation": {"source": "a calculated one from the Open Quantum Materials Database", "space_group": "R-3m", "cell": {"a": 5.457, "c": 25.962}, "sites": [["Ca", "3a", 0, 0, 0], ["La", "6c", 0, 0, 0.1382], ["Ni", "6c", 0, 0, 0.3329], ["Pt", "3b", 0, 0, 0.5], ["Pt", "18h", 0.1652, 0.8348, 0.2547]]}}, "values": {"formation_energy_eV_per_atom": -0.863, "energy_above_hull_meV_per_atom": 47, "cohesive_energy_eV_per_atom": 5.78, "band_gap_eV": 0.0, "states_at_fermi_level_per_eV_per_atom": 0.49, "unenhanced_sommerfeld_coefficient_mJ_per_K2_per_mol_of_atoms": 1.16, "density_g_per_cm3": 13.63, "volume_Å3_per_atom": 18.28, "magnetic_order": "antiferromagnetic", "kind_of_order_is_decided_in_this_method": false, "net_moment_μB_per_formula_unit": 0.0, "formation_energy_with_spin_orbit_eV_per_atom": -0.843, "band_gap_with_spin_orbit_eV": 0.0, "states_at_fermi_level_with_spin_orbit_per_eV_per_atom": 0.53, "dimensions_of_bonding": 3, "is_polar": false, "nearest_neighbours_Å": {"Ni–Pt": 2.53, "Pt–Pt": 2.7, "La–Pt": 3.12, "Ca–Ni": 3.13}, "neighbours": {"Ca": "6 Ni at 3.13 Å, 12 Pt at 3.37 Å and 2 La at 3.54 Å", "La": "12 Pt (6 at 3.12, 3 at 3.23 and 3 at 3.43 Å), 3 La at 3.48 Å and 1 Ca at 3.54 Å", "Ni": "6 Pt (3 at 2.53 and 3 at 2.56 Å), 3 Ca at 3.13 Å and 3 Ni at 3.13 Å", "Pt1": "6 Pt at 2.78 Å and 6 La at 3.23 Å [icosahedron]", "Pt2": "2 Ni at 2.53 and 2.56 Å, 5 Pt (2 at 2.70, 2 at 2.73 and 1 at 2.78 Å), 3 La (2 at 3.12 and 1 at 3.43 Å) and 2 Ca at 3.37 Å [icosahedron]"}, "lowest_mixture_of_other_formulas": [{"formula": "LaNi2Pt3", "space_group": "P6/mmm", "share_of_atoms": 0.342, "formation_energy_eV_per_atom": -0.709, "structure_is_from": "OQMD"}, {"formula": "La7Pt16", "space_group": "I-42m", "share_of_atoms": 0.303, "formation_energy_eV_per_atom": -1.148, "structure_is_by_analogy": true}, {"formula": "CaPt2", "space_group": "Fd-3m", "share_of_atoms": 0.25, "formation_energy_eV_per_atom": -1.024, "structure_is_from": "the Materials Project"}, {"formula": "LaNi3Pt2", "space_group": "Cmmm", "share_of_atoms": 0.105, "formation_energy_eV_per_atom": -0.605, "structure_is_by_analogy": true}], "energy_above_that_mixture_meV_per_atom": 47}, "notes_on_the_results": {"notes": ["The magnetic order is undecided, since the lowest states are too close to rank with confidence."]}, "run_times": {"relaxation_and_ground_state": ["The learned potential PET-OMat, first guess at the structure, which DFT may not use (12 atoms): 12 s on 4 vCPUs (AMD EPYC).", "Our DFT code, r²SCAN single point, 5 runs (12 atoms): from 17 s (49 k-points, spin-polarised) to 48 s (196 k-points, spin-polarised, light settings) on 4 vCPUs (Intel Xeon), summing to 2.6 min.", "Our DFT code, r²SCAN single point, 10 runs (spin-polarised): from 14 s (12 atoms, 512 k-points) to 2.2 min (48 atoms, 64 k-points, light settings) on 16 vCPUs, summing to 7.3 min.", "Our DFT code, r²SCAN relaxation (12 atoms, 196 k-points, spin-polarised, 5 steps): 15 s on 16 vCPUs (AMD EPYC).", "Our DFT code, r²SCAN single point with band energies (24 atoms, 256 k-points, bands at 88 k-points, spin-polarised): 93 s on 16 vCPUs (AMD EPYC).", "Our DFT code, r²SCAN single point with density of states (24 atoms, 64 k-points, 512-point k-mesh for the density of states, spin-polarised): 33 s on 16 vCPUs (AMD EPYC).", "Our DFT code, r²SCAN+SOC single point with density of states (24 atoms, 64 k-points, 512-point k-mesh for the density of states): 1.9 min on 16 vCPUs (AMD EPYC).", "Together these used 3.3 vCPU-hours."]}}